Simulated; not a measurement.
{"formula": "Nb2TeSe8", "space_group": "I422", "property": "relaxed structure and formation energy", "method": {"name": "r²SCAN+rVV10", "program": "dft", "known_error": "On crystals of molecules or chains in our tests, it missed measured formation enthalpies by 0.07 eV per atom and volumes by 3% on average. Its competing phases and elements may have used any of our builds. Put on one zero, their energies agreed within 0.13 meV per atom in nine of ten, but about one magnetic run in fifty ended in another state."}, "notes": ["A learned potential took the relaxation's first steps, and DFT finished it. No distortion of lower symmetry was looked for, except any that an order of spins or orbitals brings, so the crystal may be unstable against one.", "The values with spin–orbit coupling rest on a further run, with no atom moved. All the others leave it out.", "The hull is built from a list of measured and predicted phases of these elements, in the same method. Most of those were relaxed by a learned potential and then loosely by DFT, which in a few left the potential's cell as it was.", "In our tests the cohesive energies of 22 transition metals missed by 0.4 eV per atom on average, and a compound carries its elements' errors in proportion.", "A label such as Nb1 counts that element's sites, in the structure's order.", "The formation energy is relative to bcc Nb, trigonal Te and trigonal Se.", "Our list of phases has no other structure of this formula, so none was compared."], "caution": "Some of these results are doubtful; see the notes after them.", "structure": {"cell": {"a": 9.5, "c": 12.805}, "sites": [["Nb", "4c", 0, 0.5, 0], ["Nb", "4d", 0, 0.5, 0.25], ["Te", "4e", 0, 0, 0.1062], ["Se", "16k", 0.0463, 0.2824, 0.369], ["Se", "16k", 0.1214, 0.3101, 0.8811]], "relaxed_in": "r²SCAN+rVV10", "before_relaxation": {"source": "a guess, made by putting other elements into another crystal's structure, and relaxing or resizing it with learned potentials", "space_group": "I422", "cell": {"a": 9.645, "c": 12.84}, "sites": [["Nb", "4c", 0, 0.5, 0], ["Nb", "4d", 0, 0.5, 0.25], ["Te", "4e", 0, 0, 0.1053], ["Se", "16k", 0.0471, 0.286, 0.3695], ["Se", "16k", 0.1209, 0.3142, 0.8801]]}}, "values": {"formation_energy_eV_per_atom": -0.585, "energy_above_hull_meV_per_atom": 3, "cohesive_energy_eV_per_atom": 4.01, "band_gap_eV": 0.0, "states_at_fermi_level_per_eV_per_atom": 0.11, "unenhanced_sommerfeld_coefficient_mJ_per_K2_per_mol_of_atoms": 0.25, "density_g_per_cm3": 5.43, "volume_Å3_per_atom": 26.27, "magnetic_order": "none", "formation_energy_with_spin_orbit_eV_per_atom": -0.584, "band_gap_with_spin_orbit_eV": 0.0, "states_at_fermi_level_with_spin_orbit_per_eV_per_atom": 0.14, "dimensions_of_bonding": 1, "is_polar": false, "nearest_neighbours_Å": {"Se–Se": 2.43, "Nb–Se": 2.61, "Te–Te": 2.72}, "neighbours": {"Nb1": "8 Se (4 at 2.63 and 4 at 2.70 Å) and 2 Nb at 3.20 Å", "Nb2": "8 Se (4 at 2.61 and 4 at 2.72 Å) and 2 Nb at 3.20 Å", "Te": "1 Te at 2.72 Å and 4 Se at 3.17 Å", "Se1": "1 Se at 2.43 Å and 2 Nb at 2.61 and 2.70 Å", "Se2": "1 Se at 2.43 Å, 2 Nb at 2.63 and 2.72 Å and 1 Te at 3.17 Å"}, "lowest_mixture_of_other_formulas": [{"formula": "Nb2Se9", "space_group": "P-1", "share_of_atoms": 0.5, "formation_energy_eV_per_atom": -0.589, "structure_is_from": "the Materials Project"}, {"formula": "NbSe3", "space_group": "P2_1/m", "share_of_atoms": 0.364, "formation_energy_eV_per_atom": -0.801, "structure_is_from": "the Materials Project"}, {"formula": "Te2Se", "space_group": "C2", "share_of_atoms": 0.136, "formation_energy_eV_per_atom": -0.019, "structure_is_from": "our own calculations"}], "energy_above_that_mixture_meV_per_atom": 3}, "notes_on_the_results": {"notes": ["The states at the Fermi level are averaged over about 0.1 eV. Its bands overlap so little that this average may be what gives it most of them, so they and the Sommerfeld coefficient are only rough.", "Through its 8 Se, each Nb shares faces with 2 Nb. That count leaves out Te.", "The strongest bonds, judged by their lengths, form chains and separate Te₂ groups, and the shortest contact between those is Te–Se at 3.17 Å.", "The relaxed crystal is itself among the listed phases, one built by analogy with a form of Ta₂Se₈I.", "No lower state came from starting with parallel spins.", "It has no gap, as the valence and conduction bands overlap, by at least 0.11 eV.", "With spin–orbit coupling it has no gap, as the valence and conduction bands overlap by at least 0.12 eV. Without it there is none, as they overlap by at least 0.11 eV. The two overlaps come from different k-points, so a change in them needn't all be the coupling's.", "Its bands, in r²SCAN+rVV10, touch or overlap only slightly, and that functional can close a real gap."]}, "run_times": {"relaxation_and_ground_state": ["The learned potential PET-MAD, first guess at the structure, which DFT may not use (22 atoms): 11 s on 4 vCPUs (AMD EPYC).", "r²SCAN+rVV10 single point, 2 runs (22 atoms): 28 s (16 k-points, spin-polarised) and 36 s (4×4×4 k-mesh) on 4 vCPUs (AMD EPYC).", "r²SCAN+rVV10 single point, 3 runs (22 atoms, 75 k-points, light settings): from 13 s to 20 s (spin-polarised) on 16 vCPUs (AMD EPYC), summing to 51 s.", "r²SCAN+rVV10 relaxation, 2 runs (22 atoms): 19 s (3×3×3 k-mesh, 8 steps) and 46 s (192 k-points, 5 steps) on 16 vCPUs (AMD EPYC).", "r²SCAN+rVV10 single point with band energies, 4 runs (22 atoms, 75 k-points): from 25 s (bands at 15 k-points) to 1.9 min (bands at 148 k-points) on 16 vCPUs (AMD EPYC), summing to 3.5 min.", "r²SCAN+rVV10 single point with density of states (22 atoms, 45 k-points, 360-point k-mesh for the density of states): 55 s on 16 vCPUs (AMD EPYC).", "r²SCAN+rVV10+SOC single point with density of states (22 atoms, 45 k-points, 360-point k-mesh for the density of states): 14 min on 16 vCPUs (AMD EPYC).", "r²SCAN+rVV10+SOC single point with band energies (22 atoms, 45 k-points, bands at 12 k-points): 57 s on 16 vCPUs (AMD EPYC).", "Together these used 5.6 vCPU-hours."]}}